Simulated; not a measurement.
{"material": "amorphous Al₅₇Si₄₃ oxynitride with 49% N", "nominal_atomic_percent": {"Al": 23.97, "N": 28.39, "O": 29.55, "Si": 18.09}, "how_its_cells_were_made": "The learned potential PET-MAD-S 1.6 cooled 6 melts of about 101 atoms (starting temperature 4000 to 4400 K) at 87 to 97 K/ps, with its pressure corrected to DFT's, to 45% of their starting temperature, and then to 300 K in a few ps. VASP, in r²SCAN+rVV10 without spin, then relaxed each glass's atoms and volume at 0 K. Springs kept the hot anions from pairing. So fast a quench leaves more disorder than a real glass has, and the composition may really crystallise or unmix.", "cell": "Number 3 of 6. One cell's values scatter about the glass's.", "atoms_in_the_cell": {"Al": 23, "N": 29, "O": 29, "Si": 19}, "structure": {"method": "A learned potential's quench, last relaxed in r²SCAN+rVV10 by our DFT code.", "cubic_cell_side_angstrom": 10.385, "positions_angstrom": {"Al": [[9.12, 7.77, 1.82], [4.15, 9.47, 2.74], [6.12, 1.1, 3.57], [3.59, 2.18, 5.34], [2.8, 4.99, 3.66], [0.44, 2.49, 6.2], [8.75, 2.52, 2.35], [1.96, 4.95, 6.63], [6.45, 7.08, 10.32], [9.97, 1.91, 10.22], [4.03, 7.23, 4.44], [1.98, 0.13, 0.72], [4.31, 2.84, 2.31], [5.97, 8.57, 5.54], [8.65, 1.37, 7.7], [9.91, 8.88, 4.27], [1.61, 4.73, 10.32], [6.95, 0.73, 0.89], [6.39, 3.72, 0.91], [10.17, 4.38, 4.36], [1.32, 0.53, 8.03], [7.18, 6.45, 7.52], [3.26, 9.67, 5.92]], "N": [[0.92, 3.06, 0.39], [4.67, 6.76, 10.23], [0.74, 3.91, 7.36], [2.73, 3.78, 2.34], [8.94, 5.75, 7.42], [8.49, 10.15, 8.62], [3.62, 3.71, 6.54], [9.31, 3.24, 5.46], [0.6, 0.29, 9.76], [4.56, 1.99, 3.86], [6.09, 10.16, 2.28], [5.45, 5.58, 7.64], [5.5, 2.11, 0.98], [1.98, 9.53, 7.11], [7.54, 2.23, 3.66], [8.26, 8.27, 3.49], [1.32, 6.67, 6.81], [2.85, 8.75, 1.37], [7.22, 1.76, 6.59], [4.45, 5.43, 4.65], [6.41, 4.05, 5.35], [5.29, 8.11, 3.54], [8.65, 1.35, 0.98], [2.91, 9.82, 4.11], [1.66, 1.14, 2.27], [6.05, 0.09, 9.76], [3.09, 4.54, 9.09], [7.09, 7.21, 5.84], [1.92, 6.42, 0.81]], "O": [[2.66, 7.81, 8.97], [9.4, 8.76, 0.48], [7.12, 7.83, 1.34], [9.74, 8.19, 5.86], [4.25, 8.19, 5.92], [9.49, 6.03, 4.77], [9.06, 2.88, 8.73], [6.24, 10.28, 4.95], [1.82, 1.82, 5.06], [2.3, 1.92, 7.94], [0.1, 8.24, 8.57], [0.13, 0.08, 4.24], [10.12, 5.04, 9.71], [4.72, 2.28, 8.69], [2.61, 6.8, 3.42], [5.73, 4.45, 9.96], [10.28, 1.1, 7.1], [7.74, 5.94, 10.02], [4.32, 0.83, 6.34], [1.5, 4.69, 4.81], [7.21, 5.8, 3.49], [9.5, 6.08, 1.69], [5.54, 4.27, 2.43], [10.34, 3.33, 2.89], [8.15, 3.96, 1.2], [6.9, 7.89, 8.77], [0.4, 8.07, 2.8], [3.4, 0.71, 10.34], [6.15, 9.65, 7.21]], "Si": [[7.99, 6.82, 4.5], [9.79, 9.42, 9.48], [9.75, 4.38, 8.16], [6.92, 9.54, 8.68], [1.63, 0.55, 3.86], [6.67, 8.61, 2.7], [3.13, 7.45, 0.07], [7.7, 2.83, 5.26], [8.9, 5.26, 0.47], [5.96, 4.84, 3.9], [5.06, 4.69, 6.25], [5.98, 0.68, 6.38], [1.8, 7.5, 2.12], [1.55, 8.07, 7.81], [1.37, 2.81, 1.97], [3.36, 3.07, 8.2], [10.0, 6.69, 6.43], [4.65, 5.35, 9.2], [4.84, 1.28, 9.97]]}}, "density": {"method": "The volume that VASP's r²SCAN+rVV10 gave after the learned potential's quench.", "known_error": "It was 4% from the measured density (root mean square) in 45 oxide glasses and dense films.", "g_per_cm3": 3.0}, "thermal_conductivity": {"method": "Calculated by the harmonic theory of Allen and Feldman, in r²SCAN+rVV10 without spin, by our plane-wave PAW DFT code. That relaxed the cell's atoms again at its volume, to 0.003 eV/Å, and found its force constants by perturbation theory, at 500 eV and Γ. They were interpolated to 4×4×4 wavevectors, with the long-ranged forces of the Born charges. A mode's diffusivity sums its couplings to the others by the heat flux, and we gave that sum's delta function a Gaussian's standard deviation of 1.6 meV, which is four spacings of the lower half of the modes. The modes have Bose–Einstein statistics, and the structure is frozen at every temperature. Anharmonicity, the long free paths of sound waves, any electrons' heat and a film's interfaces are left out.", "known_error": "It usually reads low, and it failed its check on films. For about 55 bulk oxide glasses at room temperature, it gave a median 0.8 of the measured value, and 0.65 to 1.1 for eight in ten. About a quarter of those were measured as diffusivities, which we multiplied by our own heat capacities. For 19 oxide and nitride films the median was 0.8 too, but that range was 0.5 to 1.6, and it predicted the changes between one laboratory's films no better than assuming none. In–Zn and In–Ga–Zn oxides read 0.45 to 0.75, and no oxide of Hf or Zr could be checked. Other temperatures are nearly unchecked, and the cold values can be much lower still, as Si₃N₄'s was at 100 K.", "cautions": ["Some of these results are doubtful; see the notes after them."], "at_300_k_w_per_m_k": 1.39, "along_x_y_and_z_at_300_k_w_per_m_k": [1.48, 1.33, 1.36], "by_temperature_w_per_m_k": {"100 K": 0.541, "150 K": 0.856, "200 K": 1.09, "250 K": 1.26, "300 K": 1.39, "400 K": 1.56, "500 K": 1.65, "600 K": 1.72}, "notes_on_the_results": {"cautions": ["In this cell, halving or doubling the Gaussian changes the value at 100 K by 15%."]}}, "dielectric_response": {"method": "Perturbation theory in r²SCAN+rVV10 by our DFT code, on a shifted 2×2×2 mesh, with the ions' part from the harmonic modes at Γ. One soft mode can dominate that part in a cell.", "known_error": "These weren't themselves checked against measurements. In 356 oxide cells both constants were a median 2% above those of a method in VASP, whose static constant erred by about 25% against measured oxides. That one was 1.6 to 1.8 times too high for five of nine films with much La or Zr, and only 0.4 to 0.6 of the four highest measured constants, those of Nb₂O₅, SrTa₂O₆, LaLuO₃ and a bismuth borate.", "electronic_dielectric_constant": 3.43, "static_dielectric_constant": 8.48, "mean_born_charges_e": {"Al": 2.76, "N": -2.31, "O": -1.98, "Si": 3.2}}, "run_times": ["r²SCAN+rVV10 relaxation, perturbation theory with a field and Allen–Feldman sums in our DFT code (100 atoms): 425 s on 16 vCPUs (AMD EPYC)."]}